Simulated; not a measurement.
{"formula": "(O2)PdF5", "space_group": "P1", "property": "lattice thermal conductivity", "of": {"temperature_K": 300}, "method": {"name": "harmonic phonons by finite displacements in r²SCAN+rVV10", "program": "Our DFT code for the forces and phonopy 4.13 for the interpolation, with our own scripts for the force constants and sums", "known_error": "In our tests of r²SCAN, 11 of 136 crystals with a measured structure had an imaginary mode, and in 7 crystals whose lowest mode was at 20i to 73i cm⁻¹, VASP's lay within 9 cm⁻¹ of it."}, "notes": ["The electrons are smeared by 0.15 eV, which weakens any anomaly that comes from the Fermi surface.", "The k-points can move a metal's low modes far: in our tests a denser mesh raised one by half in one metal, and made a large imaginary one real in another.", "The spectrum is that of this magnetic state, and weak moments that the real metal lacks could hide an instability.", "Wavevectors q are in the reciprocal axes of the conventional cell.", "The remaining notes are on the crystal's structure and ground state.", "r²SCAN+rVV10 can give a metal moments that are too large, or that the real one lacks, and can choose the wrong order."], "caution": "Some of these results are doubtful; see the notes after them.", "structure": {"cell": {"a": 3.874, "b": 4.838, "c": 6.399, "alpha": 69.34, "beta": 72.41, "gamma": 66.64}, "sites": [["Pd", "1a", 0, 0, 0], ["O", "1a", 0.2206, 0.5025, 0.4955], ["O", "1a", 0.5139, 0.5071, 0.4951], ["F", "1a", 0.1412, 0.5672, 0.1495], ["F", "1a", 0.1803, 0.9358, 0.7062], ["F", "1a", 0.495, -0.027, 0.0373], ["F", "1a", 0.8214, 0.0658, 0.2938], ["F", "1a", 0.8602, 0.4312, 0.8488]], "relaxed_in": "r²SCAN+rVV10", "starting_structure": "a calculated one from the Alexandria database"}, "values": {"conductivity_W_per_m_K": null}, "ground_state": {"method": "r²SCAN+rVV10", "program": "our DFT code", "energy_above_hull_meV_per_atom": 0, "magnetic_order": "ferromagnetic", "kind_of_order_is_decided_in_this_method": false}, "notes_on_the_results": {"notes": ["No conductivity was calculated, since the Boltzmann equation needs every phonon to be real.", "The imaginary modes weren't calculated again with more k-points, although too few can make one where the bands are steep.", "There are imaginary modes at 4 of the 8 wavevectors that were calculated. The lowest calculated mode is 101i cm⁻¹ at q = (1/2, 1/2, 1/2). It has 100% of its kinetic energy on F. F moves furthest. So in r²SCAN the crystal would distort at 0 K, but that functional can invent such a mode in a magnetic metal. In our test it gave a stable ferromagnet (hcp Co) a mode of about 250i cm⁻¹ in two codes, where PBEsol has a real one at 266 cm⁻¹.", "The remaining notes are on the crystal's structure and ground state.", "The magnetic order is undecided, since the lowest states are too close to rank with confidence.", "The crystal's O₂ or O₃ groups have unpaired electrons, which r²SCAN+rVV10 spreads into a band. The superoxides of K, Rb and Cs are really insulators (Kováčik et al., 2012, arXiv:1206.1423), and this crystal may well be one too."]}, "run_times": {"this_property": ["Our DFT code, r²SCAN+rVV10 single point, 226 runs (spin-polarised): from 21 s (8 atoms, 960 k-points) to 93 s (16 atoms, 480 k-points) on 16 vCPUs, summing to 3.5 h.", "phonopy, phonon spectrum and thermal properties from given force constants (8 atoms): 2 s on 4 vCPUs (AMD EPYC).", "phonopy, phonon density of states from given force constants (8 atoms): 2 s on 4 vCPUs (AMD EPYC).", "Together these used 56 vCPU-hours."]}}